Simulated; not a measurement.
{"formula": "CuMgP2O7", "space_group": "P2_1/c", "property": "orbital make-up of the electronic states", "method": {"name": "r²SCAN+U (U = 3 eV on Cu), with Löwdin's projections of the states", "program": "our DFT code", "known_error": "In our tests on eleven compounds of Cr to Ni, VASP's U, which acts on other orbitals than our DFT code's, gave the d states 1 to 9 points more of the valence edge, in one made the lowest empty state another band's, and moved the d states' centre up by up to 0.4 eV and the anion's p down by up to 0.6 in the five where those were compared, while another choice of orbitals often changes a share by 10 to 60% of itself."}, "notes": ["Our DFT code projects the states on free atoms' orbitals, made orthogonal by Löwdin's method, and our own script averages over energy, so counts and shares are approximate.", "A shell's centre is the mean energy of the middle 80% of its filled states, over all its element's atoms, and its marks are the means around their 10% and 90% points. Its count includes its share of the bonds, so a formally empty shell has one too.", "What a shell has below the lowest energy that is counted, as in the 2s bands of N, O and F, is left out, so its count can be short.", "Energies are from the valence-band top, and states are counted down to −12 eV. A shell may have gaps between its marks, so its centre is a mean and needn't be a level. Weight in a distant band can pull a mark far out, and the centre too.", "The U lowers the filled states of the shell that it acts on and raises the empty ones, so these figures depend on its size.", "The shares of the highest filled and the lowest empty state are means over any states that are degenerate with them. Those within 0.3 eV can differ, since a flatter band nearby can outweigh that state.", "The rest of the states lies in shells that aren't named, such as most elements' outer s, or in no orbital, as between the atoms. Most metals' empty p shells aren't projected on, so their neighbours' counts and shares take in part of that weight.", "The remaining notes are on the crystal's structure and ground state.", "In our tests on ten oxides and oxychlorides of divalent Cu, the gap in r²SCAN with a U missed measured ones by 0.4 eV on average, and was from 1.0 too narrow to 0.4 too wide.", "r²SCAN+U can choose the wrong magnetic order, or give one to a crystal that really has none."], "caution": "The crystal's structure or ground state is in some doubt; see the notes after the results.", "structure": {"cell": {"a": 6.89, "b": 8.227, "c": 9.044, "beta": 112.56}, "sites": [["Cu", "4e", 0.2129, 0.0586, 0.3398], ["Mg", "4e", 0.2633, 0.0686, 0.8912], ["P", "4e", 0.0432, 0.7248, 0.9722], ["P", "4e", 0.4467, 0.7297, 0.2617], ["O", "4e", -0.0044, 0.5887, 0.8474], ["O", "4e", 0.0735, 0.6122, 0.4086], ["O", "4e", 0.1213, 0.2341, 0.4523], ["O", "4e", 0.2549, 0.6634, 0.1083], ["O", "4e", 0.3723, 0.2402, 0.2973], ["O", "4e", 0.3945, 0.6083, 0.813], ["O", "4e", 0.4843, 0.5966, 0.3855]], "relaxed_in": "r²SCAN+U (U = 3 eV on Cu)", "starting_structure": "a calculated one from the Alexandria database"}, "values": {"filled_shells": {"Cu 3d": {"electrons_per_atom": 9.2, "centre_eV": -3.09, "lower_mark_eV": -5.4, "upper_mark_eV": -1.2}, "P 3p": {"electrons_per_atom": 1.1, "centre_eV": -5.52, "lower_mark_eV": -9.2, "upper_mark_eV": -2.3}, "O 2p": {"electrons_per_atom": 5.1, "centre_eV": -3.08, "lower_mark_eV": -6.9, "upper_mark_eV": -0.6}}, "shares_within_0.3_eV_of_the_valence_band_top_percent": {"O 2p": 89, "Cu 3d": 9, "the rest": 2}, "shares_within_0.3_eV_of_the_conduction_band_bottom_percent": {"Cu 3d": 72, "O 2p": 21, "P 3p": 1, "the rest": 6}, "shares_of_the_highest_filled_state_percent": {"O 2p": 93, "Cu 3d": 5, "the rest": 1}, "shares_of_the_lowest_empty_state_percent": {"Cu 3d": 73, "O 2p": 20, "P 3p": 1, "the rest": 6}}, "ground_state": {"method": "r²SCAN+U", "program": "our DFT code", "energy_above_hull_meV_per_atom": 0, "magnetic_order": "antiferromagnetic"}, "notes_on_the_results": {"notes": ["The remaining notes are on the crystal's structure and ground state.", "The electrons with a U may settle in several states, and this is the lowest that a search found in this cell."]}, "run_times": {"this_property": ["Our DFT code, r²SCAN+U single point with density of states (44 atoms, 36 k-points, 441-point k-mesh for the density of states, spin-polarised): 12 min on 16 vCPUs (AMD EPYC)."]}}